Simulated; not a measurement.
{"formula": "MnTiO3", "space_group": "R-3", "property": "relaxed structure and ground state", "method": {"name": "r²SCAN0", "program": "dft", "in_general": "The crystal is relaxed with density functional theory in a plane-wave PAW code, using r²SCAN0, a hybrid of r²SCAN with a quarter of exact exchange, with spin. DFT starts from a learned potential's guess (PET-MAD or PET-OMat) where that lies near the starting structure, and from the starting structure too where the guess goes far. A few collinear magnetic orders are tried wherever a moment survives, and the relaxation keeps the starting symmetry unless such an order lowers it. All this is at 0 K, for perfectly ordered crystals, without zero-point energy, spin–orbit coupling, a Hubbard U or long-range dispersion forces. Here r²SCAN relaxes each crystal first and searches its magnetic orders. r²SCAN0 then relaxes it again on a coarser k-mesh, and its energy is corrected to the usual mesh by the change that r²SCAN shows between the two. In HSE06, where we tested it, that leaves an error of about 2 meV per atom in an insulator, and up to 20 in a metal. Where both functionals give a crystal no moments and a gap of over 0.15 eV, and r²SCAN shows that the coarser mesh displaces its structure, that is corrected in the same way."}, "values": {"volume_Å3_per_atom": 10.71, "density_g_per_cm3": 4.68, "band_gap_eV": 4.86, "least_direct_gap_eV": 4.92, "magnetic_order": "antiferromagnetic", "net_spin_moment_μB_per_formula_unit": 0.0, "largest_atomic_spin_moment_μB": 4.21}, "structure": {"cell": {"a": 5.107, "c": 14.226}, "sites": [["Mn", "6c", 0, 0, 0.1406], ["Ti", "6c", 0, 0, 0.3524], ["O", "18f", 0.0139, 0.3787, 0.9231]], "relaxed_in": "r²SCAN0", "starting_structure": "a measured one from the Crystallography Open Database", "before_relaxation": {"space_group": "R-3", "cell": {"a": 5.139, "c": 14.286}, "sites": [["Mn", "6c", 0, 0, 0.1398], ["Ti", "6c", 0, 0, 0.3522], ["O", "18f", 0.0133, 0.3759, 0.9241]]}}, "measured": ["Measured at an unlisted temperature: a = 5.139 Å and c = 14.286 Å (Liferovich and Mitchell, Physics and Chemistry of Minerals, 2005; COD 9007384). The relaxed volume is 1.7% smaller. In the measured cell, the relaxed fractional coordinates put every atom within 0.02 Å of its measured place."], "notes_on_the_results": {"notes": ["Relaxed MnTiO₃: space group R-3, 10 atoms in the primitive cell, 10.71 Å³ per atom, 4.68 g/cm³", "Neighbours: Mn has 6 O (3 at 2.10 and 3 at 2.27 Å) [MnO₆ octahedron, angles 73 to 103°]. Ti has 6 O (3 at 1.86 and 3 at 2.07 Å) [TiO₆ octahedron, uneven bonds, angles 81 to 102°]. O has 2 Ti at 1.86 and 2.07 Å and 2 Mn at 2.10 and 2.27 Å. The shortest Ti–Ti distance is 3.00 Å, Mn–Ti 3.01 Å and Mn–Mn 3.04 Å.", "Formation energy: −2.978 eV per atom, from antiferromagnetic δ-Mn (space group Im-3m, not its usual form), ω-Ti (space group P6/mmm; r²SCAN0 puts this form 25 meV per atom lower than hcp Ti) and O₂ molecules.", "Magnetism: antiferromagnetic, with no net moment. Spins are opposed in all of the Mn–Mn pairs at 3.04 Å and in all at 4.00 Å. The spins form alternating (012) layers, 1.6 to 2.1 Å apart. The moments within atomic spheres, whose radii are about 0.4 of each atom's shortest bond and so grow with it, are Mn ±4.21 μB. r²SCAN searched the magnetic orders from eight collinear starts, and its best with opposed spins was then relaxed in r²SCAN0, as were parallel spins. In r²SCAN0 it lies 28 meV per Mn below them. In r²SCAN itself, the best order with opposed spins lies 46 meV per Mn below parallel spins.", "r²SCAN had relaxed the crystal to 10.74 Å³ per atom.", "Band gap (r²SCAN0): 4.86 eV, indirect, from a point near k = (0.42, −0.03, 0.77) to a point near k = (0.09, 0.39, 0.64). The least direct gap is 4.92 eV, at a point near k = (0.06, 0.41, 0.14). On this structure r²SCAN's gap is 2.16 eV, and its least direct gap is 2.22 eV. Here k is in the reciprocal axes of the conventional cell."]}, "run_times": {"this_calculation": ["r²SCAN single point, 11 runs (spin-polarised): from 5 s (10 atoms, 4×4×4 k-mesh, light settings) to 24 s (20 atoms, 32 k-points, light settings) on 4 vCPUs, summing to 2.0 min.", "r²SCAN single point, 4 runs (10 atoms, 432 k-points, spin-polarised): 9 to 15 s each on 16 vCPUs, summing to 47 s.", "r²SCAN relaxation, 2 runs (10 atoms, 98 k-points, spin-polarised): 24 s (7 steps) and 38 s (8 steps) on 16 vCPUs (Intel Xeon).", "r²SCAN0 single point, 4 runs (10 atoms, 4×4×4 k-mesh, spin-polarised): 34 s to 2.7 min each on 16 vCPUs, summing to 4.6 min.", "PBEsol+U single point, 2 runs (10 atoms, 25 k-points, spin-polarised): 2 to 3 s each on 4 vCPUs (AMD EPYC).", "r²SCAN0 relaxation, 2 runs (10 atoms, 4×4×4 k-mesh, spin-polarised): 2.7 min (5 steps) and 3.5 min (6 steps) on 16 vCPUs (AMD EPYC).", "r²SCAN single point with band energies, 3 runs (10 atoms, 432 k-points, spin-polarised): from 11 s (bands at 15 k-points) to 24 s (bands at 60 k-points) on 16 vCPUs, summing to 58 s.", "r²SCAN0 single point with band energies (10 atoms, 4×4×4 k-mesh, bands at 4 k-points, spin-polarised): 52 s on 16 vCPUs (AMD EPYC).", "Together these used 4.0 vCPU-hours."]}}